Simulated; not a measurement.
{"formula": "Tl3ScPu2S6", "space_group": "C2/m", "property": "Bader charges", "method": {"name": "r²SCAN+rVV10, with Bader's analysis of the density", "program": "our DFT code", "known_error": "In our tests on over 100 crystals, our DFT code's and VASP's mean charges of an element differed by 0.01 e in the median, and by about 0.3 e at most, in perchlorates, where our DFT code's match a calculation with all the electrons."}, "notes": ["A Bader charge is not an oxidation state: in a salt it's usually smaller, and in an alloy it also counts how the atoms share the space.", "Our own script averages the atoms' charges, and gives any maximum of the density on a bond between two like atoms of a non-metal or metalloid to those atoms.", "The values leave out spin–orbit coupling.", "The remaining notes are on the crystal's structure and ground state.", "A partly filled 5f shell has several states in r²SCAN, and a calculation can end in one that is up to 0.1 eV per atom above the lowest, with another gap and another ranking of the magnetic orders.", "r²SCAN puts the filled 5f levels of plutonium too high and the empty ones too low, so the real gap may be much wider than r²SCAN's.", "With spin–orbit coupling a gap in r²SCAN+rVV10 is usually too narrow, so it needn't be nearer the real one than the gap without.", "r²SCAN+rVV10 can choose the wrong magnetic order, or give one to a crystal that really has none."], "caution": "The crystal's structure or ground state is in some doubt; see the notes after the results.", "structure": {"cell": {"a": 6.937, "b": 11.973, "c": 7.73, "beta": 107.27}, "sites": [["Tl", "2a", 0, 0, 0], ["Tl", "4g", 0, 0.3304, 0], ["Sc", "2d", 0, 0.5, 0.5], ["Pu", "4h", 0, 0.1663, 0.5], ["S", "4i", 0.2516, 0, 0.7011], ["S", "8j", 0.223, 0.3424, 0.6959]], "relaxed_in": "r²SCAN+rVV10", "starting_structure": "a calculated one from the Alexandria database"}, "values": {"mean_charges_e": {"Tl": 0.6, "Sc": 1.87, "Pu": 1.8, "S": -1.21}, "mean_basin_volumes_Å3": {"Tl": 29.4, "Sc": 10.5, "Pu": 20.3, "S": 27.9}}, "ground_state": {"method": "r²SCAN+rVV10", "program": "our DFT code", "energy_above_hull_meV_per_atom": 9, "magnetic_order": "antiferromagnetic"}, "notes_on_the_results": {"notes": ["The remaining notes are on the crystal's structure and ground state.", "The ground state's moments on plutonium are the spins alone, without the orbital moments that spin–orbit coupling brings. The real moments on plutonium, and their order, may be quite different, or they may vanish.", "In its magnetic order, a distortion shifts atoms by up to 0.02 Å, which is averaged out in the structure that is given.", "The ground state's band edges weren't searched for again with spin–orbit coupling, so its gap with that may be too wide."]}, "run_times": {"this_property": ["Our DFT code, r²SCAN+rVV10 single point with Bader charges (48 atoms, 48 k-points, spin-polarised): 12 min on 16 vCPUs (Intel Xeon)."]}}